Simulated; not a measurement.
{"formula": "NaBr", "space_group": "Fm-3m", "property": "the elastic constants, and the bulk, shear and Young's moduli", "method": {"name": "small strains, starting from the crystal as relaxed in rVV10", "program": "VASP 6.6.1", "run_in": "rVV10", "as_run": ["VASP strained the relaxed crystal, in rVV10."], "in_general": "The cell is strained slightly along each independent direction, its atoms are relaxed, and the elastic constants are read from the stresses, in the ground state's own method and magnetic order. The moduli are Hill's means for a dense polycrystal at 0 K. They say how a perfect crystal gives at first, and nothing of when it yields or breaks. Our DFT code, VASP or ABINIT gives the forces and stresses, and our own scripts fit the constants to them. Outside our DFT code they also relax the atoms, and they correct VASP's stress for its cutoff."}, "notes": ["VASP strained the relaxed crystal, in rVV10."], "structure": {"cell": {"a": 5.947}, "sites": [["Na", "4a", 0, 0, 0], ["Br", "4b", 0.5, 0.5, 0.5]], "relaxed_in": "rVV10", "starting_structure": "a measured one from the Crystallography Open Database"}, "values": {"bulk_modulus_in_GPa": 24, "shear_modulus_in_GPa": 13, "Young's_modulus_in_GPa": 33}, "notes_on_the_results": {"notes": ["Elastic constants in GPa (atoms relaxed under strains of about 1%): C₁₁ = 50.1, C₁₂ = 10.6, C₄₄ = 9.8.", "A polycrystal, by Hill's mean: bulk modulus 23.7 GPa, shear modulus 13.0 GPa, Young's modulus 33.1 GPa, Poisson's ratio 0.27."]}, "run_times": {"this_calculation": ["The learned potential PET-OMat, finite-difference Hessian to precondition DFT's relaxation, 2 runs (2 atoms): 1 s each on 4 vCPUs (AMD EPYC).", "VASP, rVV10 relaxation in a fixed cell for the elastic constants, 2 runs (2 atoms, 7×7×7 k-mesh, 1 step): 13 to 16 s each on 16 vCPUs.", "Together these used 7.9 vCPU-minutes."]}}